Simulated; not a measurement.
{"material": "amorphous SiO₂/largely crystalline HfO₂ with an oxide layer of 50% Mg and 50% Sc, at 10.9×10¹⁴ cations/cm²", "family": "thinner and thicker dipole layers between amorphous silica and largely crystalline hafnia", "design": {"dopant": "Sc", "codopant": "Mg", "share": 50, "cations": 12}, "added_cations_1e14_per_cm2": {"Mg": 5.44, "Sc": 5.44}, "method": "Learned potentials made this structure. NEP89 quenched the two films, and PET-MAD relaxed them, and then, with every mass set to 25 u, melted the middle of the stack at 5000 K, held it at 3200 K for 4.5 ps, cooled it to 1400 K in 9 ps and then to 100 K, and relaxed it. r²SCAN at 500 eV (PAW, Γ point, dipole correction) then relaxed it for up to 12 steps, towards 0.12 eV/Å. Atoms tagged 0 stayed where the potentials put them, and those tagged 2 moved as one body. The undoped stacks' and crystalline oxides' values were calculated beforehand in the DFT code, with the same PAW files. A threshold shift is the vacuum step of a blank, which is the same stack with a layer of HfO₂, less this stack's. The blank's layer has as many cations as this one. What HSE06 adds to the blank is taken from a blank with eight. No cell was tested for whether bonds still join the silica to the hafnia.", "check_against_measurements": "At this dose the method failed its check. With La, Al and Y, mean shifts from the blank were 0.37 V off, where predicting no shift gives 0.29, though the three came out in the measured order. From the stack with no layer, which wasn't the check's zero, they were 0.20 V off. The measured values were interpolated or scaled from other doses, and the other elements and quantities are unchecked at this one. Measured with Mg alone, in other stacks: −0.2 V (Ritzenthaler et al., ICICDT 2015) and −0.5 V (Sato et al., VLSI Symposium 2008), both at unknown doses. Measured with Sc alone, in other stacks: −0.05 V for a whole film of its oxide, with fixed charge taken out (Adachi et al., ECS Transactions 11(4), 157, 2007).", "limits": "There is no silicon channel, gate metal or fixed charge, and the layer was put at the interface by hand. The potentials have no explicit long-range electrostatics. PET-MAD's energies favour large dipoles more than r²SCAN's do, so it probably exaggerates differences between layers. The slab's free faces can set its gap. The melt's height is fixed by an assumed volume for each oxide, which the added thickness mostly repeats.", "note": "This is one small glass. Its step scatters from glass to glass by 0.6 to 1.2 V, depending on the layer, so only the mean of many is a prediction. A state's shares are as the DFT code divides it among the atoms, and another division would give other shares.", "zero_of_the_shifts": "The blank only adds HfO₂ to HfO₂, which should shift nothing, yet its vacuum step lies 0.41 ± 0.05 V from that of the stack with no layer, for an unknown cause. So the zero of these shifts is unsure by about that much, and those from the blank were mostly more negative than the measured ones.", "threshold_shift_of_all_cells_V": {"mean": -0.558, "standard_error": 0.078, "cells": 127, "mean_from_the_stack_with_no_layer": -0.146}, "r2SCAN": {"vacuum_step_hafnia_less_silica_eV": -1.921, "slab_gap_eV": 3.86, "highest_filled_state_shares": {"O": 0.95, "Si": 0.03, "Hf": 0.0, "Sc": 0.02, "Mg": 0.0}, "lowest_empty_state_shares": {"O": 0.44, "Si": 0.0, "Hf": 0.51, "Sc": 0.01, "Mg": 0.05}, "threshold_shift_V": 1.177, "largest_force_left_eV_per_angstrom": 0.102, "dopants": {"Mg": {"effective_coordination_number": 4.62, "oxygen_bond_angstrom": 2.06, "share_of_its_oxygens_on_Si": 0.26, "share_of_its_oxygens_on_Hf": 0.78}, "Sc": {"effective_coordination_number": 4.72, "oxygen_bond_angstrom": 2.065, "share_of_its_oxygens_on_Si": 0.41, "share_of_its_oxygens_on_Hf": 0.63}}, "Si_O_Si_bridges": 40, "oxygens_on_one_Si": 16, "O_O_bonds": 0}, "structure_from_the_learned_potentials": {"cell_angstrom": [10.5, 10.5, 29.0], "elements": "O O O Si O Si O Si O O O Si Si O Si O Si O O Si O O O Si Si O O O Si Si O Si O Si O Si O Si O Si O O Si O Si O O O O Si O O O O O O O O O O Si O Si O Si O O O O O Si O Hf Hf O Hf O O O O O O Hf O Hf Hf O Hf O Hf O O O O O Hf Hf Hf O O Hf O Hf O O O O Hf Hf O O O Hf O O O Hf O O Hf O O O Hf O O O O O O Hf O Hf O O O Hf O O Hf O O Hf O Sc O Mg O O O O O O Sc Sc Mg O Sc O O O O O O O Sc Mg Mg Sc Mg Mg", "tags": "111010011010001111101001000000111001010101100100101101010011110010001110222112122122121111221112111212121121212122121122212221212111212212121221111111111111111111111111111", "positions_angstrom": [[2.447, 6.077, 9.883], [2.168, 0.577, 11.963], [4.718, 0.356, 9.826], [3.048, 6.274, 8.399], [7.334, 4.406, 15.761], [3.704, 4.766, 5.933], [3.866, 1.414, 7.444], [5.503, 9.894, 10.896], [4.35, 7.475, 16.706], [5.513, 8.206, 5.319], [8.746, 6.05, 14.218], [8.765, 9.824, 6.251], [5.03, 0.634, 8.261], [2.208, 0.648, 5.495], [2.464, 5.189, 14.749], [4.652, 9.911, 12.294], [5.628, 7.293, 9.042], [7.005, 10.189, 11.584], [8.373, 1.602, 9.8], [8.962, 6.721, 6.443], [3.404, 9.146, 14.812], [8.94, 5.704, 7.722], [10.147, 10.12, 5.407], [2.044, 7.489, 10.6], [7.987, 1.631, 8.238], [7.657, 6.452, 5.472], [0.04, 3.918, 8.88], [5.44, 9.821, 7.369], [5.764, 9.775, 5.762], [8.961, 4.293, 8.519], [3.315, 4.059, 15.68], [7.315, 8.948, 12.664], [0.869, 1.21, 9.204], [3.611, 1.467, 5.843], [2.461, 5.691, 5.33], [3.043, 7.998, 15.951], [8.666, 0.412, 7.441], [8.528, 2.87, 10.81], [1.766, 6.825, 7.577], [0.937, 10.061, 9.163], [6.324, 6.992, 7.516], [8.192, 4.237, 9.95], [2.383, 2.156, 12.029], [6.371, 1.542, 8.311], [6.106, 6.777, 5.911], [8.816, 8.378, 12.264], [8.414, 3.063, 7.589], [5.112, 5.533, 5.507], [2.037, 8.965, 9.788], [1.471, 6.856, 5.968], [5.968, 8.654, 9.901], [10.196, 9.673, 10.245], [4.819, 0.511, 5.167], [3.418, 5.134, 13.446], [8.879, 8.308, 6.848], [2.277, 6.735, 15.206], [3.632, 4.993, 7.554], [3.628, 3.132, 5.521], [3.108, 7.649, 11.818], [10.117, 2.764, 11.124], [10.272, 8.684, 11.55], [5.626, 6.152, 10.197], [1.202, 9.896, 5.913], [1.726, 8.403, 5.434], [0.404, 3.078, 14.432], [1.096, 9.805, 7.518], [4.09, 7.516, 8.597], [7.354, 10.024, 5.435], [7.727, 2.824, 12.167], [2.074, 2.968, 10.628], [0.669, 2.716, 9.868], [10.402, 6.494, 5.701], [4.134, 9.527, 23.399], [9.39, 9.522, 23.411], [5.28, 0.774, 23.833], [10.332, 1.112, 17.56], [1.598, 4.283, 20.232], [0.354, 2.522, 22.015], [2.034, 7.969, 20.11], [5.606, 6.026, 22.014], [5.276, 4.277, 23.828], [1.433, 5.974, 18.187], [4.13, 6.023, 23.399], [8.136, 2.522, 21.828], [1.985, 9.633, 18.781], [1.471, 0.774, 22.297], [6.76, 2.501, 18.043], [8.135, 6.278, 16.176], [3.967, 4.324, 19.308], [8.213, 6.08, 19.672], [0.357, 9.524, 22.016], [8.131, 6.026, 21.828], [7.249, 9.502, 18.25], [6.785, 4.234, 20.137], [4.077, 1.939, 18.176], [1.466, 7.773, 22.293], [8.201, 2.605, 19.634], [5.746, 0.634, 18.329], [9.468, 7.635, 19.672], [2.84, 0.779, 23.772], [2.733, 2.119, 16.512], [0.033, 7.768, 23.826], [2.764, 6.028, 19.622], [5.276, 7.774, 23.83], [6.728, 6.001, 18.14], [9.323, 0.935, 19.48], [8.094, 0.774, 23.79], [4.67, 3.37, 13.959], [4.131, 2.523, 23.401], [6.768, 0.866, 20.159], [2.879, 6.02, 21.81], [0.82, 2.19, 15.737], [1.467, 4.272, 22.294], [2.885, 9.535, 21.811], [9.301, 5.851, 17.789], [5.611, 9.527, 22.02], [2.758, 2.642, 19.679], [6.292, 2.069, 14.378], [2.836, 4.275, 23.767], [9.388, 2.52, 23.411], [0.351, 6.021, 22.011], [4.467, 7.047, 19.418], [8.091, 7.775, 23.784], [6.722, 4.275, 22.31], [0.033, 4.271, 23.829], [3.915, 2.551, 12.402], [2.884, 2.522, 21.81], [9.51, 7.943, 15.989], [2.837, 7.776, 23.762], [1.907, 0.784, 20.083], [8.611, 9.436, 19.724], [9.289, 2.882, 14.306], [9.385, 6.02, 23.41], [4.371, 9.677, 18.859], [8.09, 4.273, 23.784], [8.14, 9.532, 21.829], [5.772, 7.862, 18.027], [0.037, 0.771, 23.831], [9.312, 4.339, 19.981], [6.726, 0.775, 22.314], [6.931, 7.824, 20.182], [5.61, 2.524, 22.02], [6.721, 7.775, 22.311], [6.877, 7.773, 16.284], [5.02, 6.304, 12.103], [5.84, 0.02, 16.436], [7.813, 1.316, 13.389], [7.403, 9.867, 14.045], [10.481, 9.587, 18.455], [0.468, 7.296, 11.026], [1.499, 2.855, 18.135], [1.861, 0.478, 17.262], [8.859, 0.703, 16.361], [5.726, 4.255, 18.47], [7.8, 4.362, 13.771], [4.202, 8.681, 20.504], [6.289, 7.724, 12.717], [0.184, 4.419, 18.512], [1.377, 2.678, 13.219], [0.905, 4.639, 14.728], [3.816, 1.556, 14.97], [0.61, 8.948, 12.939], [5.926, 4.763, 13.149], [9.338, 2.915, 17.816], [1.993, 8.415, 17.124], [2.719, 9.423, 12.84], [0.148, 7.51, 17.63], [7.951, 2.576, 16.29], [5.199, 0.156, 14.616], [9.963, 7.633, 14.114], [7.896, 9.478, 16.114]]}, "structure_after_r2SCAN": {"cell_angstrom": [10.5, 10.5, 29.0], "elements": "O O O Si O Si O Si O O O Si Si O Si O Si O O Si O O O Si Si O O O Si Si O Si O Si O Si O Si O Si O O Si O Si O O O O Si O O O O O O O O O O Si O Si O Si O O O O O Si O Hf Hf O Hf O O O O O O Hf O Hf Hf O Hf O Hf O O O O O Hf Hf Hf O O Hf O Hf O O O O Hf Hf O O O Hf O O O Hf O O Hf O O O Hf O O O O O O Hf O Hf O O O Hf O O Hf O O Hf O Sc O Mg O O O O O O Sc Sc Mg O Sc O O O O O O O Sc Mg Mg Sc Mg Mg", "tags": "111010011010001111101001000000111001010101100100101101010011110010001110222112122122121111221112111212121121212122121122212221212111212212121221111111111111111111111111111", "positions_angstrom": [[2.475, 6.154, 9.904], [2.429, 0.903, 11.846], [4.72, 0.362, 9.813], [3.048, 6.274, 8.399], [7.51, 4.851, 15.535], [3.704, 4.766, 5.933], [3.866, 1.414, 7.444], [5.644, 9.957, 10.813], [4.62, 7.741, 16.356], [5.513, 8.206, 5.319], [9.083, 6.329, 13.981], [8.765, 9.824, 6.251], [5.03, 0.634, 8.261], [2.208, 0.648, 5.495], [2.771, 5.544, 14.499], [4.903, 10.132, 12.27], [5.64, 7.305, 9.003], [7.185, 10.234, 11.302], [8.431, 1.612, 9.78], [8.962, 6.721, 6.443], [3.644, 9.514, 14.588], [8.94, 5.704, 7.722], [10.147, 10.12, 5.407], [2.184, 7.616, 10.577], [7.987, 1.631, 8.238], [7.657, 6.452, 5.472], [0.04, 3.918, 8.88], [5.44, 9.821, 7.369], [5.764, 9.775, 5.762], [8.961, 4.293, 8.519], [3.62, 4.411, 15.419], [7.516, 9.184, 12.524], [1.019, 1.287, 9.119], [3.611, 1.467, 5.843], [2.461, 5.691, 5.33], [3.306, 8.342, 15.673], [8.666, 0.412, 7.441], [8.652, 2.843, 10.806], [1.766, 6.825, 7.577], [1.031, 10.155, 9.112], [6.324, 6.992, 7.516], [8.268, 4.23, 9.986], [2.672, 2.476, 11.813], [6.371, 1.542, 8.311], [6.106, 6.777, 5.911], [9.029, 8.606, 12.245], [8.414, 3.063, 7.589], [5.112, 5.533, 5.507], [2.141, 9.104, 9.785], [1.471, 6.856, 5.968], [5.959, 8.658, 9.864], [10.269, 9.784, 10.13], [4.819, 0.511, 5.167], [3.717, 5.443, 13.199], [8.879, 8.308, 6.848], [2.534, 7.11, 14.886], [3.632, 4.993, 7.554], [3.628, 3.132, 5.521], [3.31, 7.86, 11.721], [10.255, 2.703, 11.084], [10.435, 8.885, 11.467], [5.713, 6.16, 10.13], [1.202, 9.896, 5.913], [1.726, 8.403, 5.434], [0.703, 3.496, 14.165], [1.096, 9.805, 7.518], [4.09, 7.516, 8.597], [7.354, 10.024, 5.435], [7.916, 2.852, 12.196], [2.215, 3.167, 10.401], [0.77, 2.766, 9.8], [10.402, 6.494, 5.701], [4.501, 10.005, 22.996], [9.758, 10.0, 23.008], [5.648, 1.252, 23.43], [10.602, 1.525, 17.123], [1.953, 4.753, 19.832], [0.722, 3.0, 21.611], [2.323, 8.401, 19.738], [5.973, 6.504, 21.611], [5.644, 4.755, 23.425], [1.753, 6.382, 17.787], [4.497, 6.501, 22.995], [8.504, 3.0, 21.425], [2.29, 10.084, 18.459], [1.839, 1.252, 21.893], [7.031, 2.92, 17.695], [8.39, 6.674, 15.865], [4.296, 4.788, 18.819], [8.535, 6.533, 19.279], [0.724, 10.002, 21.613], [8.499, 6.504, 21.424], [7.615, 9.983, 17.838], [7.12, 4.716, 19.715], [4.37, 2.344, 17.8], [1.834, 8.251, 21.889], [8.519, 3.062, 19.243], [6.034, 1.057, 17.976], [9.803, 8.082, 19.244], [3.208, 1.257, 23.368], [3.043, 2.459, 16.169], [0.401, 8.246, 23.423], [3.107, 6.489, 19.2], [5.643, 8.252, 23.426], [7.05, 6.52, 17.773], [9.637, 1.398, 19.08], [8.462, 1.252, 23.386], [4.978, 3.652, 13.719], [4.498, 3.001, 22.998], [7.096, 1.296, 19.782], [3.247, 6.498, 21.406], [1.115, 2.542, 15.415], [1.835, 4.75, 21.891], [3.252, 10.013, 21.408], [9.604, 6.236, 17.435], [5.979, 10.005, 21.616], [3.087, 3.112, 19.276], [6.614, 2.452, 14.425], [3.204, 4.753, 23.364], [9.756, 2.998, 23.008], [0.719, 6.499, 21.608], [4.802, 7.527, 19.031], [8.458, 8.252, 23.381], [7.089, 4.752, 21.907], [0.401, 4.749, 23.425], [4.213, 2.896, 12.118], [3.251, 3.0, 21.407], [9.797, 8.342, 15.707], [3.205, 8.254, 23.358], [2.229, 1.257, 19.717], [8.939, 9.895, 19.33], [9.593, 3.341, 14.108], [9.753, 6.498, 23.007], [4.629, 10.158, 18.543], [8.458, 4.751, 23.381], [8.508, 10.01, 21.425], [6.046, 8.382, 17.569], [0.405, 1.249, 23.428], [9.649, 4.772, 19.605], [7.093, 1.253, 21.91], [7.287, 8.322, 19.801], [5.978, 3.002, 21.617], [7.088, 8.253, 21.908], [7.15, 8.189, 15.875], [5.206, 6.556, 12.003], [5.92, 0.158, 16.211], [8.304, 1.629, 13.686], [7.584, 10.217, 13.828], [10.763, 10.051, 18.073], [0.619, 7.448, 11.072], [1.79, 3.247, 17.772], [2.125, 0.857, 16.905], [9.107, 1.149, 15.837], [6.071, 4.753, 18.001], [8.068, 4.688, 13.511], [4.579, 9.125, 20.141], [6.506, 7.952, 12.661], [0.505, 4.834, 18.12], [1.691, 3.12, 12.966], [1.205, 5.035, 14.508], [4.086, 1.867, 14.626], [0.846, 9.257, 12.782], [6.215, 5.019, 12.922], [9.62, 3.334, 17.412], [2.302, 8.794, 16.858], [2.915, 9.713, 12.655], [0.431, 7.933, 17.342], [8.133, 3.038, 16.003], [5.445, 0.401, 14.332], [10.37, 7.84, 13.919], [8.272, 9.81, 15.777]]}, "run_times": ["melt and quench of 2 cells with the learned potential PET-MAD, 64 runs (171 atoms): 2,186 to 6,576 s each on 4 vCPUs (AMD EPYC, Intel Xeon).", "r²SCAN relaxation, 127 runs (171 atoms): 106 to 808 s each on 16 vCPUs (AMD EPYC, Intel Xeon).", "HSE06 single point, 4 runs (171 atoms): 643 to 748 s each on 16 vCPUs (AMD EPYC)."]}